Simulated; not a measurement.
{"property": "hyperfine couplings of a paramagnetic defect, as ESR and ENDOR would see them", "host": "silicon", "formula": "Si", "defect": "Au on a site of Si next to Se on a site of Si", "symbol": "Au_Si–Se_Si", "charge": 2, "spin_S": "1/2", "method": "Every coupling is calculated by DFT, and not measured, in the plane-wave PAW program VASP 6.6.1 (a patched build), with the tensors as in Szász, Hornos, Marsman and Gali (Phys. Rev. B 88, 075202). Each is under its method's name: the screened hybrid HSE06; DD-PBE0, an unscreened hybrid with a share of 1/ε∞ = 0.089 of exact exchange (with ε∞ from HSE06 in our DFT code); the meta-GGA r²SCAN; or the GGA PBEsol. With less exact exchange a trapped carrier tends to spread further. The cell has 216 sites, on r²SCAN's lattice from our DFT code, with the Γ point alone, a cutoff of 400 eV and the PAW files Au, Se_GW and Si_GW. The starting structure and the spin came from an earlier search over sites, shapes and spins, in r²SCAN and HSE06 in our DFT code. HSE06 relaxed it at that spin, aiming at forces under 0.05 eV/Å. Each method was then made self-consistent at that one structure and spin, from HSE06's orbitals. To show the one k-point's error, which is probably smaller in the hybrids, PBEsol was also run on a 2×2×2 Monkhorst–Pack mesh. The contact term includes VASP's perturbative term for the core's polarisation at Au, which VASP finds with a GGA's potential in every method. It leaves out the frozen core's polarisation at Se and Si. No quadrupole coupling is given for Au, as the field gradient there depends too much on the PAW file or on spin–orbit coupling. The calculation is scalar-relativistic, with no spin–orbit coupling, and so has no g shift and no orbital term. It has no vibrations either. Nuclear spins, moments and abundances are from EasySpin's table, after Stone (IAEA INDC(NDS)-0658 and 0650).", "lab_check": "For transition-metal guests' own nuclei, the method missed its check against 28 measured couplings: HSE06's median error in a coupling's size was 39%, with 8 within 30%. DD-PBE0's was 39%, r²SCAN's 51% and PBEsol's 48%. Even the 16 d³ and d⁵ ions of V to Fe, which have little orbital moment, were all too small in size in HSE06, by 30 to 57%. The 5 d⁷ and d⁸ ions of Co, Ni and Cu, whose orbital term is left out, were all too large, by 15 to 216%. For nuclei other than transition-metal guests' own, the method passed its check against 73 measured couplings of 45 centres: HSE06's median error in a coupling's size was 7%, with 65 within 30%. DD-PBE0's was 7%, r²SCAN's 10% and PBEsol's 19%. HSE06's median error in 16 measured quadrupole couplings' sizes was 8%, and 58 of 71 centres had the point group of their source's model. Signs weren't checked, and many of the measured values were read from abstracts or from others' tables. Another 8 measured centres have no finished calculation.", "known_error": "In tests in HSE06 on a few centres, the largest coupling of the atom with the most spin changed by up to 7% in a cell twice as large (5 centres, in SiC, AlN, Si₃N₄ and HfO₂), by up to 3% with a higher cutoff and finer grids (9 centres), and by under 1% when relaxed further (10). In the first two of those tests, weaker couplings changed by up to 11% and 6%. All of those were at the Γ point. For five more centres in smaller cells of InGaZnO₄, In₂O₃ and ZnO, three of them at a mean-value point, the higher cutoff and finer grids changed none by over 4%. In narrower gaps the spin reaches further, and the errors are larger: for Se⁺ in Si, in PBEsol, 512 sites on a mesh changed the nearest Si's coupling by about 20%, and a weaker one by over a factor of two. Each PAW file was tested on a few small radicals or free ions, against all-electron X2C in PySCF in the same functional, with the coupling's operator by our own code. Each isotope below has VASP's error in a for the worst test with s-like spin, and for the worst with pure p or d spin, whose a comes from polarisation alone, where there was such a test. Those errors are percentages of the all-electron HSE06 value, and a positive one lies on the side away from zero. With p or d spin, much of r²SCAN's and PBEsol's difference from HSE06 in a is this error in the core's treatment, so b and the atoms' spins compare the functionals more fairly. The field gradients weren't tested in that way. Quadrupole couplings of B, Zn, Ga, Ge and In may be somewhat off. Searching 61 defects again, with three times the random moves, found a lower state at 7 of their 183 stable charges (4%).", "definitions": "Couplings are for H = S·A·I, with the state's whole spin S, and include the sign of the isotope's magnetic moment. The isotropic part a is the contact term. The axial part b is half of the dipolar principal value of largest size, so an axial tensor has a + 2b along its axis and a − b across it. At g = 2, 28.0 MHz splits a line by 1 mT. Vzz is the electric field gradient's principal value of largest size, and η is |Vxx − Vyy|/|Vzz|. In the methods other than HSE06, b and Vzz are from the principal values whose axes lie nearest to HSE06's. An atom's spin is the net spin, in electrons, of all the space that is nearer to it than to any other atom, so a vacancy's is shared among its neighbours. The parts by angular momentum are those within its PAW sphere, which misses much of a diffuse orbital and can take in some of a neighbour's. Places are in Å from the defect's middle. They and the axes are in the Cartesian frame of the primitive cell below. A small v is a vacancy.", "notes": ["In PBEsol on the mesh a level is partly filled, or a filled one lies above an empty one, so there the state isn't a gapped ground state at this spin."], "structure_in_HSE06": {"in_words": "One Au lies on a 4-fold site of Si, with 3 Si at 2.41 to 2.43 Å and 1 Se at 2.71 Å. One Se lies on a 4-fold site of Si, with 3 Si at 2.43 Å and 1 Au at 2.71 Å. Those two atoms are 2.71 Å apart.", "atoms_as_element_x_y_z_spin": ["Au 0.80 0.79 0.76 0.18", "Se -0.80 -0.79 -0.76 0.01", "Si 2.16 2.17 -0.69 0.24", "Si 2.08 -0.65 2.22 0.08", "Si -0.65 2.09 2.21 0.08", "Si -2.15 -2.14 0.74 0.01", "Si 0.71 -2.14 -2.12 0.00", "Si -2.14 0.71 -2.12 0.00"]}, "spin_on_all_atoms_by_element": {"HSE06": {"Au": 0.18, "Se": 0.01, "Si": 0.81}, "DD-PBE0": {"Au": 0.16, "Se": 0.01, "Si": 0.83}, "r²SCAN": {"Au": 0.17, "Se": 0.01, "Si": 0.83}, "PBEsol": {"Au": 0.14, "Se": 0.01, "Si": 0.85}, "PBEsol on the mesh": {"Au": 0.16, "Se": 0.01, "Si": 0.83}}, "isotopes": {"¹⁹⁷Au": {"I": "3/2", "γ/2π_MHz/T": 0.741, "Q_barn": 0.547, "natural_abundance_percent": 100.0, "tests_on_radicals": {"with pure d spin": {"all_electron_a_in_HSE06_MHz": -179, "VASP's_error_percent": {"HSE06": -9, "PBEsol": 14}}, "with s-like spin": {"all_electron_a_in_HSE06_MHz": 2786, "VASP's_error_percent": {"HSE06": 5, "r²SCAN": 8, "PBEsol": 12}}, "VASP's_error_in_b_in_HSE06_percent": 25}}, "⁷⁷Se": {"I": "1/2", "γ/2π_MHz/T": 8.157, "natural_abundance_percent": 7.63, "tests_on_radicals": {"with s-like spin": {"all_electron_a_in_HSE06_MHz": 1098, "VASP's_error_percent": {"HSE06": 2, "r²SCAN": -3, "PBEsol": 5}}, "with pure p spin": {"all_electron_a_in_HSE06_MHz": -26.3, "VASP's_error_percent": {"HSE06": 36, "r²SCAN": 220, "PBEsol": -86}}, "VASP's_error_in_b_in_HSE06_percent": 2}}, "²⁹Si": {"I": "1/2", "γ/2π_MHz/T": -8.465, "natural_abundance_percent": 4.6832, "tests_on_radicals": {"with s-like spin": {"all_electron_a_in_HSE06_MHz": -416, "VASP's_error_percent": {"HSE06": 1, "r²SCAN": -5, "PBEsol": 2}}, "with pure p spin": {"all_electron_a_in_HSE06_MHz": -145, "VASP's_error_percent": {"HSE06": 3, "r²SCAN": -15, "PBEsol": 8}}, "VASP's_error_in_b_in_HSE06_percent": -1}}}, "about_the_shells": "No symmetry was imposed on the runs. The approximate point group has those of the crystal's operations that keep the nearby atoms within 0.07 Å (0.2 Å in a flexible network, if its bonds match), and the main spins and their couplings within 15%, in HSE06 or on a mesh if one was run. Spins and tensors are averaged over it, since the supercell and its k-point often have less symmetry than the defect. Where they split like nuclei by more than that, the group found is too low. A shell is the nuclei of one element that lie about as far from the defect's middle and whose principal values match within about 5% of the largest, by symmetry or by chance. Its values are their mean, and its place, neighbours and axis are those of one of them. Only the defect's own atoms, those with the most spin and the most strongly coupled are given, and none that lies nearly as close to the defect's image in the next cell. The values are for one frozen structure, whose spin can be gathered on fewer atoms than ESR finds. A real centre that hops or tunnels between like distortions shows their average, and one on another of the host's sites may differ.", "approximate_point_group": "Cs", "shells": [{"nucleus": "¹⁹⁷Au", "count": 1, "role": "the defect's own", "place_Å": "0.80 0.79 0.76", "from_the_nearest_atom_with_the_most_spin_Å": 2.41, "neighbours": "3 Si at 2.41 to 2.43 Å and 1 Se at 2.71 Å", "spin_on_each_atom": {"HSE06": 0.177, "DD-PBE0": 0.162, "r²SCAN": 0.166, "PBEsol": 0.14, "PBEsol on the mesh": 0.156}, "spin_in_its_sphere_in_HSE06": {"s": -0.004, "p": 0.09, "d": 0.027}, "isotropic_a_MHz": {"HSE06": -46.3, "DD-PBE0": -31.8, "r²SCAN": -50.8, "PBEsol": -14.1, "PBEsol on the mesh": -15.8}, "core's_part_of_a_in_HSE06_MHz": -2.27, "axial_b_MHz": {"HSE06": 19.3, "DD-PBE0": 17.0, "r²SCAN": 17.2, "PBEsol": 14.2, "PBEsol on the mesh": 12.6}, "principal_values_in_HSE06_MHz": [-68.0, -63.3, -7.72], "axis_of_b_in_HSE06": "-0.44 -0.44 0.78"}, {"nucleus": "⁷⁷Se", "count": 1, "role": "the defect's own", "place_Å": "-0.80 -0.79 -0.76", "from_the_nearest_atom_with_the_most_spin_Å": 4.18, "neighbours": "3 Si at 2.43 Å and 1 Au at 2.71 Å", "spin_on_each_atom": {"HSE06": 0.008, "DD-PBE0": 0.009, "r²SCAN": 0.008, "PBEsol": 0.01, "PBEsol on the mesh": 0.01}, "spin_in_its_sphere_in_HSE06": {"s": -0.001, "p": -0.001, "d": 0.002}, "isotropic_a_MHz": {"HSE06": -16.7, "DD-PBE0": -11.8, "r²SCAN": -6.18, "PBEsol": -3.57, "PBEsol on the mesh": -9.0}, "axial_b_MHz": {"HSE06": 3.19, "DD-PBE0": 3.18, "r²SCAN": 3.14, "PBEsol": 3.39, "PBEsol on the mesh": 1.78}, "principal_values_in_HSE06_MHz": [-21.9, -17.8, -10.3], "axis_of_b_in_HSE06": "-0.46 -0.46 0.75"}, {"nucleus": "²⁹Si", "count": 1, "role": "the one with the most spin in HSE06", "place_Å": "2.16 2.17 -0.69", "neighbours": "3 Si at 2.32 to 2.35 Å and 1 Au at 2.41 Å", "spin_on_each_atom": {"HSE06": 0.238, "DD-PBE0": 0.207, "r²SCAN": 0.216, "PBEsol": 0.169, "PBEsol on the mesh": 0.163}, "spin_in_its_sphere_in_HSE06": {"s": 0.009, "p": 0.095, "d": 0.001}, "isotropic_a_MHz": {"HSE06": -68.9, "DD-PBE0": -55.4, "r²SCAN": -72.0, "PBEsol": -46.6, "PBEsol on the mesh": -48.8}, "axial_b_MHz": {"HSE06": -31.0, "DD-PBE0": -26.9, "r²SCAN": -27.9, "PBEsol": -21.8, "PBEsol on the mesh": -20.5}, "principal_values_in_HSE06_MHz": [-131, -38.4, -37.4], "axis_of_b_in_HSE06": "-0.55 -0.55 0.63"}, {"nucleus": "²⁹Si", "count": 2, "place_Å": "-0.65 2.09 2.21", "from_the_nearest_atom_with_the_most_spin_Å": 4.04, "neighbours": "3 Si at 2.32 to 2.38 Å and 1 Au at 2.43 Å", "spin_on_each_atom": {"HSE06": 0.077, "DD-PBE0": 0.071, "r²SCAN": 0.075, "PBEsol": 0.062, "PBEsol on the mesh": 0.078}, "spin_in_its_sphere_in_HSE06": {"s": 0.003, "p": 0.026, "d": 0.003}, "isotropic_a_MHz": {"HSE06": -17.3, "DD-PBE0": -15.4, "r²SCAN": -21.8, "PBEsol": -15.1, "PBEsol on the mesh": -24.5}, "axial_b_MHz": {"HSE06": -9.33, "DD-PBE0": -8.38, "r²SCAN": -8.97, "PBEsol": -7.03, "PBEsol on the mesh": -8.37}, "principal_values_in_HSE06_MHz": [-35.9, -8.69, -7.17], "axis_of_b_in_HSE06": "-0.61 0.35 0.71"}, {"nucleus": "²⁹Si", "count": 2, "place_Å": "4.79 2.06 -3.38", "from_the_nearest_atom_with_the_most_spin_Å": 3.76, "neighbours": "4 Si at 2.35 to 2.36 Å", "spin_on_each_atom": {"HSE06": 0.033, "DD-PBE0": 0.032, "r²SCAN": 0.033, "PBEsol": 0.03, "PBEsol on the mesh": 0.029}, "spin_in_its_sphere_in_HSE06": {"s": 0.002, "p": 0.014, "d": 0.001}, "isotropic_a_MHz": {"HSE06": -16.3, "DD-PBE0": -15.0, "r²SCAN": -19.9, "PBEsol": -15.6, "PBEsol on the mesh": -17.6}, "axial_b_MHz": {"HSE06": -4.83, "DD-PBE0": -4.62, "r²SCAN": -4.7, "PBEsol": -4.2, "PBEsol on the mesh": -3.66}, "principal_values_in_HSE06_MHz": [-26.0, -11.8, -11.2], "axis_of_b_in_HSE06": "-0.59 -0.51 0.63"}, {"nucleus": "²⁹Si", "count": 2, "place_Å": "-2.03 0.67 3.47", "from_the_nearest_atom_with_the_most_spin_Å": 6.08, "neighbours": "4 Si at 2.34 to 2.37 Å", "spin_on_each_atom": {"HSE06": 0.035, "DD-PBE0": 0.034, "r²SCAN": 0.034, "PBEsol": 0.033, "PBEsol on the mesh": 0.031}, "spin_in_its_sphere_in_HSE06": {"s": 0.002, "p": 0.013, "d": 0.002}, "isotropic_a_MHz": {"HSE06": -13.7, "DD-PBE0": -12.6, "r²SCAN": -17.0, "PBEsol": -12.5, "PBEsol on the mesh": -14.7}, "axial_b_MHz": {"HSE06": -4.69, "DD-PBE0": -4.51, "r²SCAN": -4.54, "PBEsol": -4.16, "PBEsol on the mesh": -3.56}, "principal_values_in_HSE06_MHz": [-23.1, -9.53, -8.55], "axis_of_b_in_HSE06": "-0.60 -0.46 0.65"}, {"nucleus": "²⁹Si", "count": 1, "place_Å": "4.81 4.81 -0.65", "from_the_nearest_atom_with_the_most_spin_Å": 3.74, "neighbours": "4 Si at 2.35 to 2.36 Å", "spin_on_each_atom": {"HSE06": 0.022, "DD-PBE0": 0.022, "r²SCAN": 0.022, "PBEsol": 0.021, "PBEsol on the mesh": 0.019}, "spin_in_its_sphere_in_HSE06": {"s": 0.001, "p": 0.01, "d": 0.001}, "isotropic_a_MHz": {"HSE06": -9.94, "DD-PBE0": -8.82, "r²SCAN": -12.1, "PBEsol": -8.08, "PBEsol on the mesh": -9.78}, "axial_b_MHz": {"HSE06": -3.36, "DD-PBE0": -3.3, "r²SCAN": -3.35, "PBEsol": -3.1, "PBEsol on the mesh": -2.74}, "principal_values_in_HSE06_MHz": [-16.7, -6.68, -6.48], "axis_of_b_in_HSE06": "0.58 0.58 -0.57"}, {"nucleus": "²⁹Si", "count": 2, "place_Å": "-3.40 2.06 4.82", "from_the_nearest_atom_with_the_most_spin_Å": 7.82, "neighbours": "4 Si at 2.35 to 2.37 Å", "spin_on_each_atom": {"HSE06": 0.019, "DD-PBE0": 0.019, "r²SCAN": 0.02, "PBEsol": 0.019, "PBEsol on the mesh": 0.018}, "spin_in_its_sphere_in_HSE06": {"s": 0.001, "p": 0.007, "d": 0.001}, "isotropic_a_MHz": {"HSE06": -9.29, "DD-PBE0": -8.72, "r²SCAN": -11.8, "PBEsol": -8.85, "PBEsol on the mesh": -12.9}, "axial_b_MHz": {"HSE06": -2.67, "DD-PBE0": -2.63, "r²SCAN": -2.69, "PBEsol": -2.49, "PBEsol on the mesh": -2.06}, "principal_values_in_HSE06_MHz": [-14.6, -6.84, -6.39], "axis_of_b_in_HSE06": "-0.63 0.37 0.68"}], "agreement_between_methods": {"about": "Each is against HSE06. The overlap is 1 − Σ|s − s′|/Σ(|s| + |s′|) over all atoms, and is 1 where their spins are the same. The counts and the mean are over the shells above that have a principal value of 5 MHz or more in HSE06, and the mean is of the changes' sizes, in the principal value whose axis lies nearest to that of HSE06's largest.", "DD-PBE0": {"overlap_of_the_atoms'_spins": 0.94, "shells_with_the_same_sign_of_a": "8 of 8", "same_strongest_shell": true, "mean_change_in_the_largest_principal_value_percent": 13}, "r²SCAN": {"overlap_of_the_atoms'_spins": 0.95, "shells_with_the_same_sign_of_a": "8 of 8", "same_strongest_shell": true, "mean_change_in_the_largest_principal_value_percent": 15}, "PBEsol": {"overlap_of_the_atoms'_spins": 0.85, "shells_with_the_same_sign_of_a": "8 of 8", "same_strongest_shell": true, "mean_change_in_the_largest_principal_value_percent": 26}}, "host_crystal": {"space_group": "Fd-3m", "primitive_cell_Å": ["0.0000 2.7221 -2.7221", "-2.7221 -2.7221 0.0000", "0.0000 2.7221 2.7221"], "supercell_matrix": [[-3, -6, -3], [-3, 0, 3], [-3, 0, -3]], "nearest_image_Å": 16.3}, "run_times": ["a rough start in PBEsol or PBEsol+U, an HSE06 relaxation, and the couplings in HSE06 and then in the three other methods, and in PBEsol on a mesh, in VASP (216 atoms): 5,828 s on 32 vCPUs (AMD EPYC)."]}